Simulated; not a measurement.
{"formula": "Mg2Ru5P3", "space_group": "Cmc2_1", "property": "plasma frequency and Fermi velocity", "method": {"name": "r²SCAN", "program": "The DFT code and BoltzTraP2 26.3.1", "known_error": "In our tests on 28 metals, its plasma frequencies missed the measured ones by 13% in the median and were mostly too high, most of all in the magnets Fe and FeSn, at 1.7 and 2.6 times the measured."}, "notes": ["BoltzTraP2 interpolated the bands from 2388 irreducible k-points. The sums over the Fermi surface are at 300 K, without spin–orbit coupling. The plasma frequency is Drude's, unscreened. All electrons are taken to have one mean free path λ, which isn't calculated. Correlations that make electrons heavier are left out."], "values": {"plasma_frequency_eV": 2.08, "rms_fermi_velocity_1e5_m_per_s": 2.48, "resistivity_times_mean_free_path_1e-16_ohm_m2": 31.3, "lowest_plasma_frequency_eV": 0.82, "highest_plasma_frequency_eV": 2.63, "resistivity_times_mean_free_path_along_best_axis_1e-16_ohm_m2": 19.7, "resistivity_times_mean_free_path_along_worst_axis_1e-16_ohm_m2": 149}, "structure": {"cell": {"a": 3.888, "b": 23.279, "c": 6.085}, "sites": [["Mg", "4a", 0, 0.0215, 0], ["Mg", "4a", 0, 0.3273, 0.0187], ["Ru", "4a", 0, 0.0941, 0.3649], ["Ru", "4a", 0, 0.2046, 0.8092], ["Ru", "4a", 0, 0.2073, 0.2469], ["Ru", "4a", 0, 0.3714, 0.5305], ["Ru", "4a", 0, 0.446, 0.1636], ["P", "4a", 0, 0.1078, 0.7522], ["P", "4a", 0, 0.273, 0.53], ["P", "4a", 0, 0.456, 0.7841]], "relaxed_in": "r²SCAN", "starting_structure": "a calculated one from the Alexandria database"}, "ground_state": {"method": "r²SCAN", "program": "dft", "energy_above_hull_meV_per_atom": 41, "magnetic_order": "none"}, "notes_on_the_results": {"notes": ["The plasma frequency is 2.63 eV along a, 2.33 along c and 0.82 along b, with a root mean square of 2.08. On their own k-mesh, these sums have 0.37 states per eV and atom at the Fermi level.", "The resistivity times λ is 19.7 × 10⁻¹⁶ Ω m² along a, 26.1 along c and 149 along b, with a harmonic mean of 31.3."]}, "run_times": {"this_property": ["r²SCAN single point with band energies, 11 runs (20 atoms, 160 k-points): from 24 s (bands at 68 k-points) to 2.3 min (bands at 320 k-points) on 16 vCPUs (Intel Xeon), summing to 15 min.", "BoltzTraP2, band interpolation and Boltzmann transport, 5 runs (20 atoms, 9 bands): from 3 s (170 irreducible k-points) to 30 s (2,388 irreducible k-points) on 4 vCPUs (Intel Xeon), summing to 53 s.", "Together these used 4.1 vCPU-hours."]}}